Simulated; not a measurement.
{"formula": "TaMoFe", "space_group": "P4/nmm", "property": "relaxed structure and formation energy", "method": {"name": "r²SCAN", "program": "dft", "known_error": "On magnetic metals in our tests, it missed measured formation enthalpies by 0.08 eV per atom and volumes by 2% on average. Its competing phases and elements may have used any of our builds. Put on one zero, their energies agreed within 0.13 meV per atom in nine of ten, but about one magnetic run in fifty ended in another state."}, "notes": ["A learned potential took the relaxation's first steps, and DFT finished it. No distortion of lower symmetry was looked for, except any that an order of spins or orbitals brings, so the crystal may be unstable against one.", "The values with spin–orbit coupling rest on a further run, with no atom moved and the spins started along c. All the others leave it out.", "The hull is built from a list of measured and predicted phases of these elements, in the same method. Most of those were relaxed by a learned potential and then loosely by DFT, which in a few left the potential's cell as it was.", "In our tests the cohesive energies of 22 transition metals missed by 0.4 eV per atom on average, and a compound carries its elements' errors in proportion.", "The states at the Fermi level are averaged over about 0.1 eV.", "The formation energy is relative to bcc Ta, bcc Mo and ferromagnetic bcc Fe.", "Our list of phases has no other structure of this formula, so none was compared.", "r²SCAN puts the magnetic metals Cr, Fe and Co too low in energy beside many of their compounds, so one that has been made can seem unstable, most of all where that element is among its competing phases. In our tests, the formation energies of CoSb, Co₂P, Zr₂Co, HfCo₂, FeGe, FeSi and Cr₃Si lay about 0.1 to 0.2 eV per atom above measured ones, but those of Pt's alloys with Cr or Fe (CrPt₃, FePt, FePt₃ and Fe₃Pt) lay about as far below.", "r²SCAN can give a metal moments that are too large, or that the real one lacks, and can choose the wrong order."], "structure": {"origin_choice": 2, "cell": {"a": 3.136, "c": 9.17}, "sites": [["Ta", "2c", 0.25, 0.25, 0.2322], ["Mo", "2c", 0.25, 0.25, 0.583], ["Fe", "2c", 0.25, 0.25, 0.9266]], "relaxed_in": "r²SCAN", "before_relaxation": {"source": "a calculated one from the Alexandria database", "space_group": "P4/nmm", "origin_choice": 2, "cell": {"a": 3.149, "c": 9.175}, "sites": [["Ta", "2c", 0.25, 0.25, 0.2301], ["Mo", "2c", 0.25, 0.25, 0.5835], ["Fe", "2c", 0.25, 0.25, 0.9258]]}}, "values": {"formation_energy_eV_per_atom": -0.083, "energy_above_hull_meV_per_atom": 56, "cohesive_energy_eV_per_atom": 6.17, "band_gap_eV": 0.0, "states_at_fermi_level_per_eV_per_atom": 0.53, "unenhanced_sommerfeld_coefficient_mJ_per_K2_per_mol_of_atoms": 1.24, "density_g_per_cm3": 12.25, "volume_Å3_per_atom": 15.03, "magnetic_order": "antiferromagnetic", "kind_of_order_is_decided_in_this_method": true, "net_moment_μB_per_formula_unit": 0.0, "formation_energy_with_spin_orbit_eV_per_atom": -0.088, "band_gap_with_spin_orbit_eV": 0.0, "states_at_fermi_level_with_spin_orbit_per_eV_per_atom": 0.54, "dimensions_of_bonding": 3, "is_polar": false, "nearest_neighbours_Å": {"Fe–Fe": 2.59, "Ta–Fe": 2.65, "Mo–Mo": 2.69}, "neighbours": {"Ta": "5 Fe (4 at 2.65 and 1 at 2.80 Å), 5 Mo (4 at 2.79 and 1 at 3.22 Å) and 4 Ta at 3.14 Å", "Mo": "8 Mo (4 at 2.69 and 4 at 3.14 Å), 5 Ta (4 at 2.79 and 1 at 3.22 Å) and 1 Fe at 3.15 Å", "Fe": "4 Fe at 2.59 Å, 5 Ta (4 at 2.65 and 1 at 2.80 Å) and 1 Mo at 3.15 Å [4 more Fe at 3.14 Å]"}, "lowest_mixture_of_other_formulas": [{"formula": "Ta2Mo3", "space_group": "I4/mmm", "share_of_atoms": 0.556, "formation_energy_eV_per_atom": -0.199, "structure_is_from": "Alexandria"}, {"formula": "TaFe5", "space_group": "F-43m", "share_of_atoms": 0.222, "formation_energy_eV_per_atom": -0.043, "structure_is_from": "Alexandria"}, {"formula": "TaFe2", "space_group": "P6_3/mmc", "share_of_atoms": 0.222, "formation_energy_eV_per_atom": -0.083, "structure_is_from": "the Materials Project"}], "energy_above_that_mixture_meV_per_atom": 56}, "run_times": {"relaxation_and_ground_state": ["The learned potential PET-OMat, first guess at the structure, which DFT may not use (6 atoms): 7 s on 4 vCPUs (AMD EPYC).", "r²SCAN single point, 10 runs: from 6 s (6 atoms, 100 k-points, spin-polarised) to 42 s (12 atoms, 192 k-points, spin-polarised, light settings) on 4 vCPUs (Intel Xeon), summing to 3.4 min.", "r²SCAN single point, 4 runs (spin-polarised): from 15 s (12 atoms, 484 k-points) to 35 s (24 atoms, 96 k-points, light settings) on 16 vCPUs (Intel Xeon), summing to 99 s.", "r²SCAN relaxation, 5 runs (spin-polarised): from 7 s (6 atoms, 968 k-points, 5 steps) to 25 s (12 atoms, 196 k-points, 6 steps) on 16 vCPUs, summing to 83 s.", "r²SCAN single point with band energies (12 atoms, 484 k-points, bands at 151 k-points, spin-polarised): 23 s on 16 vCPUs (Intel Xeon).", "r²SCAN single point with density of states (12 atoms, 98 k-points, 784-point k-mesh for the density of states, spin-polarised): 18 s on 16 vCPUs (Intel Xeon).", "r²SCAN+SOC single point with density of states (12 atoms, 98 k-points, 784-point k-mesh for the density of states): 1.7 min on 16 vCPUs (Intel Xeon).", "Together these used 1.7 vCPU-hours."]}}